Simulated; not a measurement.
{"formula": "Zn2ScAsO6", "space_group": "C2/c", "property": "refractive index and optical absorption", "method": {"name": "r²SCAN by independent particles, moved to HSE06's gap, without excitons, local fields, phonons or spin–orbit coupling", "program": "dft", "known_error": "In our tests on 54 crystals with direct gaps over 1.2 eV, it missed the refractive index measured below the gap by 3% on average, while Abbe numbers were about a quarter too high, and absorption near the edge was often only half the measured."}, "notes": ["The remaining notes are on the crystal's structure and ground state.", "The gap in r²SCAN is typically 20 to 30% too narrow, by our tests."], "structure": {"cell": {"a": 9.405, "b": 8.926, "c": 5.298, "beta": 97.2}, "sites": [["Zn", "8f", 0.1794, 0.0943, 0.295], ["Sc", "4e", 0, 0.4072, 0.25], ["As", "4e", 0, 0.7702, 0.25], ["O", "8f", 0.1019, 0.2495, 0.0615], ["O", "8f", 0.1092, 0.3991, 0.6298], ["O", "8f", 0.1235, 0.0995, 0.6406]], "relaxed_in": "r²SCAN", "starting_structure": "a calculated one from the Alexandria database"}, "values": {"refractive_index_at_long_wavelengths": 1.94, "electronic_permittivity": 3.75, "refractive_index_at_589_nm": 1.97, "refractive_index_at_589_nm_by_polarisation": {"nearly perpendicular to the bc plane": 1.92, "along b": 2.0, "at 3° from c": 2.0}, "birefringence_at_long_wavelengths": 0.077, "birefringence_at_589_nm": 0.079, "abbe_number": 35, "onset_of_direct_absorption_at_1_per_μm_eV": 4.24, "onset_above_band_gap_eV": 0.06, "onset_of_direct_absorption_at_10_per_μm_eV": 4.98, "direct_absorption_at_589_nm_per_μm": 0, "efficiency_of_an_ideal_solar_cell_0.5_μm_thick_by_direct_absorption_percent": 0.0}, "ground_state": {"method": "r²SCAN", "program": "dft", "energy_above_hull_meV_per_atom": 70, "magnetic_order": "none"}, "notes_on_the_results": {"notes": ["Every transition is moved up by 1.22 eV, which makes the least direct gap 4.19 eV, as in HSE06. That is also its band gap.", "The transition across r²SCAN's least direct gap, at Γ, is allowed: its Kane energy 2|p|²/m is 1.70 eV, as a mean over polarisations.", "Some polarisation reaches 1 per μm at 4.19 eV, and at 4.48 eV all of them do, a spread of 0.29 eV. The first polarisation lies at 17° from a and the last at 7° from c, 87° apart.", "Up to 11 eV, the mean ε₂, smoothed by 0.1 eV, has a peak of 3.9 at 9.5 eV.", "The onsets share the error of HSE06's gap. In our tests on crystals other than halides to which it gave 4 to 6 eV, HSE06 missed 14 measured band gaps by 0.4 eV on average, nearly always too narrow, and 28 edges of absorption by as much, either way."]}, "run_times": {"this_property": ["HSE06 single point with band energies (20 atoms, 50 k-points, bands at 6 k-points): 26 s on 16 vCPUs (AMD EPYC).", "r²SCAN single point with independent-particle optics (20 atoms, 90 k-points, 148 bands, k·p interpolation between the k-points): 70 s on 4 vCPUs (AMD EPYC).", "r²SCAN single point with independent-particle optics (20 atoms, 90 k-points, 1 k-point for the optics, 40 empty bands): 27 s on 4 vCPUs (AMD EPYC).", "Together these used 13 vCPU-minutes."]}}